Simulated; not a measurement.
{"formula": "Ti4NbN4", "space_group": "I4/m", "property": "Bader charges", "method": {"name": "r²SCAN, with Bader's analysis of the density", "program": "our DFT code", "known_error": "In our tests on over 100 crystals, our DFT code's and VASP's mean charges of an element differed by 0.01 e in the median, and by about 0.3 e at most, in perchlorates, where our DFT code's match a calculation with all the electrons."}, "notes": ["A Bader charge is not an oxidation state: in a salt it's usually smaller, and in an alloy it also counts how the atoms share the space.", "Our own script averages the atoms' charges, and gives any maximum of the density on a bond between two like atoms of a non-metal or metalloid to those atoms.", "Electrons between the atoms, as in an electride, count as an atom's unless the density has a maximum there."], "values": {"mean_charges_e": {"Ti": 1.64, "Nb": 0.87, "N": -1.86}, "mean_basin_volumes_Å3": {"Ti": 8.8, "Nb": 16.3, "N": 11.1}}, "structure": {"cell": {"a": 6.708, "c": 4.262}, "sites": [["Ti", "8h", 0.1921, 0.3968, 0], ["Nb", "2a", 0, 0, 0], ["N", "8h", 0.1022, 0.6947, 0]], "relaxed_in": "r²SCAN", "starting_structure": "a calculated one from the Alexandria database"}, "ground_state": {"method": "r²SCAN", "program": "our DFT code", "energy_above_hull_meV_per_atom": 31, "magnetic_order": "none"}, "run_times": {"this_property": ["Our DFT code, r²SCAN single point with Bader charges (9 atoms, 1,215 k-points): 28 s on 4 vCPUs (AMD EPYC)."]}}